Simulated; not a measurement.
{"formula": "La6AgGa", "space_group": "I4/mmm", "property": "orbital make-up of the electronic states", "method": {"name": "r²SCAN, with Löwdin's projections of the states", "program": "our DFT code", "known_error": "In our tests on 61 crystals, our DFT code and VASP agreed within 0.05 eV on a centre and 1 point on a share nine times in ten, but another choice of orbitals often changes a share by 10 to 60% of itself, and typically moves a centre by 0.1 eV, or by 0.3 for an early metal's d and 0.7 for a metal's p."}, "notes": ["Our DFT code projects the states on free atoms' orbitals, made orthogonal by Löwdin's method, and our own script averages over energy, so counts and shares are approximate.", "A shell's centre is the mean energy of the middle 80% of its filled states, over all its element's atoms, and its marks are the means around their 10% and 90% points. Its count includes its share of the bonds, so a formally empty shell has one too.", "Energies are from the Fermi level, and states are counted down to −12 eV, or −17 for La 5d, Ga 4s and Ga 4p. A shell may have gaps between its marks, so its centre is a mean and needn't be a level. Weight in a distant band can pull a mark far out, and the centre too.", "Densities of states are of both spins, and are converged to about 5%, except beside narrow peaks and in dips. Those at the Fermi level are averaged over about 0.1 eV, so beside a steep edge they take in its tail.", "The rest of the states lies in shells that aren't named, such as most elements' outer s, or in no orbital, as between the atoms. Most metals' empty p shells aren't projected on, so their neighbours' counts and shares take in part of that weight.", "The d shell of La is wide enough to take in part of the neighbours' states, so its weight in the filled states and at the Fermi level can be too high.", "The f shell of La is empty in the free atom, so its count is mixed in from other states, and its weight in the filled states and at the Fermi level depends much on the projection.", "The remaining notes are on the crystal's structure and ground state.", "r²SCAN can give a metal moments that are too large, or that the real one lacks, and can choose the wrong order."], "structure": {"cell": {"a": 5.478, "c": 17.633}, "sites": [["La", "4e", 0, 0, 0.2528], ["La", "8g", 0, 0.5, 0.1012], ["Ag", "2a", 0, 0, 0], ["Ga", "2b", 0, 0, 0.5]], "relaxed_in": "r²SCAN", "starting_structure": "a calculated one from the Alexandria database"}, "values": {"filled_shells": {"La 5d": {"electrons_per_atom": 2.2, "centre_eV": -1.07, "lower_mark_eV": -3.1, "upper_mark_eV": -0.3}, "La 4f": {"electrons_per_atom": 0.1, "centre_eV": -0.76, "lower_mark_eV": -2.8, "upper_mark_eV": -0.1}, "Ag 4d": {"electrons_per_atom": 9.7, "centre_eV": -5.03, "lower_mark_eV": -5.1, "upper_mark_eV": -4.9}, "Ga 4s": {"electrons_per_atom": 1.2, "centre_eV": -5.92, "lower_mark_eV": -6.2, "upper_mark_eV": -4.2}, "Ga 4p": {"electrons_per_atom": 2.1, "centre_eV": -1.34, "lower_mark_eV": -2.7, "upper_mark_eV": -0.3}}, "states_at_the_fermi_level_per_eV_per_atom": 0.82, "mean_states_per_eV_per_atom_in_ranges_from_the_fermi_level": {"−1.5 to 0 eV": 1.12, "−0.3 to 0 eV": 0.88, "0 to 0.3 eV": 0.83, "0 to 1.5 eV": 1.4}, "shares_at_the_fermi_level_percent": {"La 5d": 71, "Ga 4p": 9, "La 4f": 8, "Ag 4d": 1, "the rest": 11}, "states_at_the_fermi_level_per_eV_per_atom_of_its_element": {"La 5d": 0.77, "La 4f": 0.091, "Ag 4d": 0.071, "Ga 4s": 0.014, "Ga 4p": 0.59}}, "ground_state": {"method": "r²SCAN", "program": "our DFT code", "energy_above_hull_meV_per_atom": 9, "magnetic_order": "antiferromagnetic"}, "notes_on_the_results": {"notes": ["Within 1.5 eV of the Fermi level the density of states, per eV and atom and averaged over about 0.1 eV, is highest (2.70) at the upper end of that range. Within 1.5 eV of the Fermi level it is lowest (0.82) at the Fermi level."]}, "run_times": {"this_property": ["Our DFT code, r²SCAN single point with density of states (16 atoms, 147 k-points, 576-point k-mesh for the density of states, spin-polarised): 3.4 min on 16 vCPUs (Intel Xeon)."]}}